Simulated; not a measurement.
{"formula": "Li4CuPu3Se8", "space_group": "C2/m", "property": "Bader charges", "method": {"name": "r²SCAN, with Bader's analysis of the density", "program": "our DFT code", "known_error": "In our tests on over 100 crystals, our DFT code's and VASP's mean charges of an element differed by 0.01 e in the median, and by about 0.3 e at most, in perchlorates, where our DFT code's match a calculation with all the electrons."}, "notes": ["Sites are numbered by element in the order of the structure's list, and are given only where an element's atoms differ by 0.05 e or more.", "A Bader charge is not an oxidation state: in a salt it's usually smaller, and in an alloy it also counts how the atoms share the space.", "Our own script averages the atoms' charges, and gives any maximum of the density on a bond between two like atoms of a non-metal or metalloid to those atoms.", "Electrons between the atoms, as in an electride, count as an atom's unless the density has a maximum there.", "The values leave out spin–orbit coupling.", "The remaining notes are on the crystal's structure and ground state.", "A partly filled 5f shell has several states in r²SCAN, and a calculation can end in one that is up to 0.1 eV per atom above the lowest, with another gap and another ranking of the magnetic orders.", "r²SCAN puts the filled 5f levels of plutonium too high and the empty ones too low, which can close a gap.", "r²SCAN can give a metal moments that are too large, or that the real one lacks, and can choose the wrong order."], "caution": "The crystal's structure or ground state is in some doubt; see the notes after the results.", "values": {"mean_charges_e": {"Li": 0.91, "Cu": 0.63, "Pu": 1.76, "Se": -1.19}, "charges_of_unlike_sites_e": {"Se1": -1.27, "Se2": -1.26, "Se3": -1.12}, "mean_basin_volumes_Å3": {"Li": 4.1, "Cu": 13.8, "Pu": 20.5, "Se": 34.5}}, "structure": {"cell": {"a": 13.812, "b": 8.019, "c": 7.918, "beta": 123}, "sites": [["Li", "2a", 0, 0, 0], ["Li", "2b", 0, 0.5, 0], ["Li", "4f", 0.25, 0.25, 0.5], ["Cu", "2c", 0, 0, 0.5], ["Pu", "2d", 0, 0.5, 0.5], ["Pu", "4e", 0.25, 0.25, 0], ["Se", "4i", 0.249, 0, 0.2589], ["Se", "4i", 0.273, 0, 0.769], ["Se", "8j", 0.0027, 0.222, 0.733]], "relaxed_in": "r²SCAN", "starting_structure": "a calculated one from the Alexandria database"}, "ground_state": {"method": "r²SCAN", "program": "our DFT code", "energy_above_hull_meV_per_atom": 49, "magnetic_order": "antiferromagnetic"}, "notes_on_the_results": {"notes": ["The remaining notes are on the crystal's structure and ground state.", "The ground state's moments on plutonium are the spins alone, without the orbital moments that spin–orbit coupling brings. The real moments on plutonium, and their order, may be quite different, or they may vanish."]}, "run_times": {"this_property": ["Our DFT code, r²SCAN single point with Bader charges (32 atoms, 288 k-points, spin-polarised): 23 min on 16 vCPUs (Intel Xeon)."]}}